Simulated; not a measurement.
{"formula": "In2Se3", "space_group": "Imm2", "property": "point defect", "of": {"defect": "interstitial Se"}, "method": {"name": "HSE06 supercell at one k-point, with the atoms held where r²SCAN+rVV10 left them after a search in PBEsol, and corrected for its size", "program": "VASP 6.6.1, with our DFT code for the band gap and the permittivities, and pydefect 0.10.1 for the correction"}, "notes": ["Charges from 0 to −2 were calculated, in a supercell of 50 atoms whose images lie 12.3 Å apart. There, at one mean-value k-point, away from Γ, VASP relaxed eleven defect structures with PBEsol, and then, with r²SCAN+rVV10, the best at each charge that the defect held. A relaxation stops, often at its first step in the second functional, once it is predicted to gain under 4 meV more in the first or 8 meV in the second, and that gain is counted. One that runs out of steps may have up to 50 meV left. The size correction (after Kumagai and Oba) uses a static permittivity of 9.5 to 16.2 by axis.", "VASP then ran HSE06 on one of the defect's structures and on the perfect cell, with the atoms held. Those are the states that were stable in r²SCAN or might become so, and the hybrid hasn't tested any other charge. The valence-band top is the perfect cell's highest level, moved by r²SCAN's step from its k-point to the true top, and the gap of 1.1 eV is HSE06's by our DFT code.", "Only its likeliest places were calculated, so a lower one may have been missed. Only the nearest neighbours are listed, so longer bonds may be left out."], "caution": "The crystal's structure or ground state is in some doubt; see the notes after the results.", "structure": {"cell": {"a": 4.084, "b": 12.31, "c": 5.777}, "sites": [["In", "4d", 0, 0.1584, 0], ["Se", "2a", 0, 0, 0.2767], ["Se", "4d", 0, 0.3473, 0.2102]], "relaxed_in": "r²SCAN+rVV10", "starting_structure": "a guess, made by putting other elements into another crystal's structure, and relaxing or resizing it with learned potentials"}, "values": {"host_band_gap_eV": 1.13, "stable_charges": [0], "further_charges_may_be_stable": true, "transition_levels": []}, "ground_state": {"method": "r²SCAN+rVV10", "program": "our DFT code", "energy_above_hull_meV_per_atom": 14, "magnetic_order": "none"}, "notes_on_the_results": {"notes": ["The defect is neutral at every Fermi level, with no level found in the gap. No positive state was found to be stable in the gap. No negative state was found to be stable in the gap.", "Counting from the valence-band top, the study from r²SCAN+rVV10's energies, in the same gap, has no level in the gap.", "At a charge of 0, it has 2 In at 2.65 to 2.68 Å and 2 Se at 2.72 to 3.17 Å, and one Se atom has moved 1.5 Å away from it.", "No run was made at a positive charge, since the search stops where PBEsol shows no level of the defect's own for more holes, so such a state isn't ruled out.", "The remaining notes are on the crystal's structure and ground state.", "The crystal lies 14 meV per atom above another structure of this formula, one built by analogy with a form of In₂S₃, in space group I4_1/amd.", "Another structure of this formula, a measured one (COD 2106380) in space group P6_1, lies 10 meV per atom below the crystal.", "At its size, the gap in r²SCAN+rVV10 is typically 20 to 40% too narrow, by our tests, and can be under half the real one."], "on_the_method": {"known_error": "This sort of defect wasn't checked systematically, but donors' levels deeper than 0.1 eV were 0.3 eV from measured ones on average, and anion vacancies' 0.5 eV."}}, "run_times": {"this_property": ["Our DFT code, r²SCAN single point, 2 runs (5 atoms): 4 s (64 k-points) and 12 s (243 k-points) on 4 vCPUs.", "Our DFT code, r²SCAN single point with band energies, 2 runs (5 atoms, 144 k-points): 8 s (bands at 8 k-points) and 21 s (bands at 163 k-points) on 4 vCPUs.", "Our DFT code, HSE06 single point with band energies (5 atoms, 135 k-points, bands at 1 k-point): 65 s on 16 vCPUs (Intel Xeon).", "Our DFT code, r²SCAN single point with band energies (5 atoms, 135 k-points, bands at 4 k-points): 9 s on 4 vCPUs (Intel Xeon).", "Our DFT code, r²SCAN DFPT Γ-point phonons, permittivity and Born charges with their ground state (5 atoms, 243 k-points, further k-points of its own for the field's response): 67 s on 16 vCPUs (Intel Xeon).", "pydefect, finite-size charge corrections, 7 runs: 2 to 4 s each on 4 vCPUs, summing to 18 s.", "Its runs, timed or not, include those on the perfect crystal, and the semilocal search for the defect's structures."]}}